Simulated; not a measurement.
{"formula": "Pd2AuAl3", "space_group": "P4/mmm", "property": "Mössbauer parameters", "of": {"nucleus": "197Au"}, "method": {"name": "r²SCAN", "program": "dft", "known_error": "Those of linear gold(I) were 11 to 38% too small, and those of square-planar gold(III) up to 1.9 mm/s off, most of all where the measured one is near zero."}, "notes": ["Spin–orbit coupling is left out, which can move the gradients at and beside Au. In our tests it moved some heavy elements' by next to nothing, and Bi's in Bi₂Se₃ by over half.", "The line was fitted to shifts from −1.47 to +2.45 mm/s, so one outside that range may be further off."], "structure": {"cell": {"a": 3.094, "c": 9.263}, "sites": [["Pd", "2g", 0, 0, 0.3368], ["Au", "1a", 0, 0, 0], ["Al", "1d", 0.5, 0.5, 0.5], ["Al", "2h", 0.5, 0.5, 0.1792]], "relaxed_in": "r²SCAN", "starting_structure": "a calculated one from the Alexandria database"}, "values": {"sites": {"Au": {"isomer_shift_mm_per_s": null, "quadrupole_splitting_mm_per_s": -0.4, "Vzz_1e21_V_per_m2": -3.8, "asymmetry": 0, "Vzz_axis": "along c"}}}, "ground_state": {"method": "r²SCAN", "program": "dft", "energy_above_hull_meV_per_atom": 59, "magnetic_order": "none"}, "notes_on_the_results": {"notes": ["The parameters are for atoms at rest. Velocities are for the γ ray of 77.3 keV. The splitting has the sign of eQVzz, for the ground level's tabulated quadrupole moment Q of +547 mb (Stone, IAEA, INDC(NDS)-0833, 2021).", "At Au the isomer shift comes out as +2.99 mm/s.", "At Au, a coarser mesh of k-points changes the quadrupole splitting by 0.02 mm/s.", "By Löwdin's projections in the DFT code, Au's d orbitals hold 9.59 electrons, and dxy + dx²−y² − (dxz + dyz)/2 − dz² is +0.01, with z along the axis of Vzz. These counts move charge from anions to cations, so they compare only between sites with like neighbours, and to about 0.03 electron. A positive imbalance makes Vzz more positive, but uneven p orbitals, which aren't counted, often outweigh it.", "The isomer shift is against a source in Pt, from the density at the nucleus by a straight line that is fitted to the measured shifts of 12 sites. It misses those by nearly a fifth of their range, so the shift isn't given as a value."]}, "run_times": {"this_property": ["r²SCAN single point with electric field gradients (6 atoms, 4,332 k-points): 52 s on 4 vCPUs (Intel Xeon).", "r²SCAN single point with electric field gradients on a coarser k-mesh as a check (6 atoms, 2,250 k-points): 24 s on 4 vCPUs (Intel Xeon).", "r²SCAN single point (6 atoms, 972 k-points): 12 s on 4 vCPUs (AMD EPYC).", "Together these used 5.9 vCPU-minutes."]}}